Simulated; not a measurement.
{"formula": "KAsSe2", "space_group": "Cc", "property": "a calculation that gave no result", "of": "relaxed structure and ground state", "method": {"name": "r²SCAN-L", "program": "VASP 6.6.1", "in_general": "The crystal is relaxed with density functional theory in VASP, a plane-wave PAW code, using r²SCAN-L, a meta-GGA functional that takes the density's Laplacian in place of the orbitals' kinetic energy, with spin. DFT starts from a learned potential's guess (PET-MAD or PET-OMat) where that lies near the starting structure, and from the starting structure too where the guess goes far. A few collinear magnetic orders are tried wherever a moment survives, and the relaxation keeps the starting symmetry unless such an order lowers it. All this is at 0 K, for perfectly ordered crystals, without zero-point energy, spin–orbit coupling, a Hubbard U or long-range dispersion forces. VASP gives the energies, forces and stresses, and our own optimiser moves the atoms and the cell, with the stress corrected for the finite cutoff. With moments it converges badly in VASP at these settings. In our tests on 16 small magnets a tenth of its runs failed, and only four crystals had a result after four or more hours on 16 CPUs. Four elements that it doesn't take here converged in it to energies that seem too low by over 0.1 eV per atom, and a compound could do the same.", "caveats": ["It is sometimes given in P1, a subgroup of this structure's Cc."]}, "notes": ["Its times may leave out other runs that it had begun."], "structure": {"relaxed_in": null, "starting_structure": "a calculated one from the Materials Project", "before_relaxation": {"space_group": "Cc", "cell": {"a": 7.836, "b": 10.796, "c": 12.763, "beta": 107.81}, "sites": [["K", "4a", 0, 0.014, 0], ["K", "4a", 0.0596, 0.2744, 0.7615], ["As", "4a", 0.0119, 0.4261, 0.4442], ["As", "4a", 0.0746, 0.3511, 0.1783], ["Se", "4a", 0.3071, 0.4932, 0.2112], ["Se", "4a", 0.3431, 0.2189, 0.0012], ["Se", "4a", 0.3488, 0.0459, 0.7471], ["Se", "4a", 0.3921, 0.1241, 0.4842]]}}, "notes_on_the_results": {"notes": ["The electrons did not reach self-consistency."]}, "run_times": {"this_calculation": ["The learned potential PET-MAD, first guess at the structure, which DFT may not use (16 atoms): 12 s on 4 vCPUs (Intel Xeon).", "VASP, r²SCAN-L single point, with its SCF unconverged, 2 runs (16 atoms, 12 k-points, spin-polarised, light settings): 1.8 to 2.6 h each on 4 vCPUs (AMD EPYC).", "VASP, check of an input that wasn't run, unfinished: 2 s on 4 vCPUs (AMD EPYC).", "Together these used 18 vCPU-hours."]}}